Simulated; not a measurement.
{"formula": "Li3AlMo2O6(AsO4)2", "space_group": "P-1", "property": "Bader charges", "method": {"name": "r²SCAN, with Bader's analysis of the density", "program": "our DFT code", "known_error": "In our tests on over 100 crystals, our DFT code's and VASP's mean charges of an element differed by 0.01 e in the median, and by about 0.3 e at most, in perchlorates, where our DFT code's match a calculation with all the electrons."}, "notes": ["Sites are numbered by element in the order of the structure's list, and are given only where an element's atoms differ by 0.05 e or more.", "A Bader charge is not an oxidation state: in a salt it's usually smaller, and in an alloy it also counts how the atoms share the space.", "Our own script averages the atoms' charges, and gives any maximum of the density on a bond between two like atoms of a non-metal or metalloid to those atoms.", "The remaining notes are on the crystal's structure and ground state.", "In a wide-gap oxide of Ti, V, Nb, Ta, Mo or W, the gap in r²SCAN is typically 0 to 15% below the measured edge of absorption, by our tests."], "values": {"mean_charges_e": {"Li": 0.92, "Al": 2.61, "Mo": 2.83, "As": 2.85, "O": -1.2}, "charges_of_unlike_sites_e": {"O1": -1.37, "O2": -1.24, "O3": -1.26, "O4": -0.92, "O5": -1.06, "O6": -1.36, "O7": -1.16}, "mean_basin_volumes_Å3": {"Li": 3.4, "Al": 3.2, "Mo": 8.9, "As": 7.4, "O": 14.2}}, "structure": {"cell": {"a": 5.182, "b": 5.42, "c": 9.443, "alpha": 96.63, "beta": 101.77, "gamma": 106.2}, "sites": [["Li", "1a", 0, 0, 0], ["Li", "2i", 0.1856, 0.8851, 0.319], ["Al", "1h", 0.5, 0.5, 0.5], ["Mo", "2i", 0.4973, 0.3372, 0.8536], ["As", "2i", 0.1531, 0.7269, 0.677], ["O", "2i", 0.128, 0.3043, 0.4579], ["O", "2i", 0.133, 0.4779, 0.7684], ["O", "2i", 0.1596, 0.0033, 0.7911], ["O", "2i", 0.2788, 0.8337, 0.0927], ["O", "2i", 0.3241, 0.337, 0.038], ["O", "2i", 0.4349, 0.7922, 0.6068], ["O", "2i", 0.4449, 0.638, 0.3245]], "relaxed_in": "r²SCAN", "starting_structure": "a measured one from the Crystallography Open Database"}, "ground_state": {"method": "r²SCAN", "program": "our DFT code", "energy_above_hull_meV_per_atom": 2, "magnetic_order": "none"}, "run_times": {"this_property": ["Our DFT code, r²SCAN single point with Bader charges (22 atoms, 168 k-points): 21 s on 16 vCPUs (AMD EPYC)."]}}